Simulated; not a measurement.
{"formula": "NiGe(BO3)2", "space_group": "R-3", "property": "dielectric response", "method": {"name": "r²SCAN+U (U = 2.4 eV on Ni) finite displacements for the vibrations and the Born charges, by forces and Berry phases, and HSE06 perturbation theory for the electronic permittivity, at 0 K, in its magnetic order", "program": "dft", "known_error": "In our tests of this method on magnetic insulators in which HSE06 gave a value, most of them with a U, the electronic permittivity was typically 5% from the measured one (12 crystals, whose mean errors reached 10%), and the static one typically 7% (15, many measured at room temperature, whose mean errors reached 21%)."}, "notes": ["Perturbation theory here doesn't take r²SCAN with spin, so the electronic permittivity is HSE06's, on the same structure.", "The indices and the reflectance, at normal incidence, hold well below the gap and above the vibrations, and the polarisability is by Clausius and Mossotti's relation. A single permittivity is a mean over directions, and the single index and the reflectance follow from the mean electronic permittivity. The principal indices are listed lowest first, and the birefringence is their spread.", "Tensors have x along a and y in the plane of a and b, and a Born tensor is that of the atom at its site's listed position, with a row for each direction of the field.", "The listed frequencies are harmonic, at Γ and transverse, with each degenerate set given once. Stability away from Γ wasn't calculated.", "The remaining notes are on the crystal's structure and ground state.", "In our tests on oxides of divalent Mn or Ni, the gap in r²SCAN with a U was mostly too narrow, by up to 1.8 eV.", "r²SCAN+U can choose the wrong magnetic order, or give one to a crystal that really has none."], "caution": "The crystal's structure or ground state is in some doubt; see the notes after the results.", "structure": {"cell": {"a": 4.568, "c": 14.249}, "sites": [["Ni", "3a", 0, 0, 0], ["Ge", "3b", 0, 0, 0.5], ["B", "6c", 0, 0, 0.2433], ["O", "18f", 0.0209, 0.3111, 0.2447]], "relaxed_in": "r²SCAN+U (U = 2.4 eV on Ni)", "starting_structure": "a calculated one from the Open Quantum Materials Database"}, "values": {"static_permittivity": 8.11, "electronic_permittivity": 3.46, "ionic_permittivity": 4.65, "refractive_index": 1.86, "principal_refractive_indices": [1.792, 1.893, 1.893], "birefringence": 0.101, "reflectance_below_the_gap": 0.09, "electronic_polarisability_Å3_per_formula_unit": 9.23, "static_permittivity_tensor": [[8.2, 0, 0], [0, 8.2, 0], [0, 0, 7.93]], "electronic_permittivity_tensor": [[3.58, 0, 0], [0, 3.58, 0], [0, 0, 3.21]], "born_charges_e": [{"site": "Ni", "mean": 2.26, "tensor": [[2.16, 0.01, 0], [-0.01, 2.16, 0], [0, 0, 2.45]]}, {"site": "Ge", "mean": 4.21, "tensor": [[4.33, -0.18, 0], [0.18, 4.33, 0], [0, 0, 3.96]]}, {"site": "B", "mean": 2.31, "tensor": [[2.93, 0.16, 0], [-0.16, 2.93, 0], [0, 0, 1.07]]}, {"site": "O", "mean": -1.85, "tensor": [[-1.71, 0.29, 0.31], [0.34, -2.41, 0.26], [0.23, 0.24, -1.43]]}], "infrared_active_frequencies_cm-1": [236, 237, 298, 343, 406, 454, 702, 706, 968, 1252], "permittivity_that_each_adds": [0.91, 0.13, 0.69, 0.28, 1.49, 0.07, 0.31, 0.12, 0.0, 0.65], "other_optical_frequencies_cm-1": [296, 404, 430, 506, 675, 741, 953, 1253], "highest_polar_longitudinal_frequency_cm-1": 1425}, "ground_state": {"method": "r²SCAN+U", "program": "dft", "energy_above_hull_meV_per_atom": 0, "magnetic_order": "ferromagnetic", "kind_of_order_is_decided_in_this_method": false}, "notes_on_the_results": {"notes": ["Of the 4.65 that the ions add to the mean permittivity, 1.49 comes from the vibration at 406 cm⁻¹ (kinetic energy 55% O and 32% Ge), 0.91 from that at 236 cm⁻¹ (67% Ni and 29% O) and 0.69 from that at 298 cm⁻¹ (81% O and 14% Ge). The polar vibrations' mean frequency, weighted by what each adds and taken over inverse squares, is 344 cm⁻¹.", "The lowest optical vibration's kinetic energy is 67% Ni and 29% O, and the highest one's 76% B and 24% O.", "The structure's symmetry forbids piezoelectricity.", "For comparison, the crystal was relaxed again and calculated wholly in PBEsol, with a U of 6.2 eV on Ni. Its volume there is 0.2% larger. Its gap on the k-mesh is then 4.07 eV. That gives a mean electronic permittivity of 3.85 and a static one of 8.74, with the lowest vibration at 229 cm⁻¹. That relaxation, and any run in PBEsol with phonons or Berry phases, count in this record's times, but not in its values.", "The remaining notes are on the crystal's structure and ground state.", "The magnetic order is undecided, since the lowest states are too close to rank with confidence.", "The gap depends on the order: in r²SCAN+U and on the same k-points, another state, with opposed spins and no net moment, has a gap that is 0.15 eV wider."]}, "run_times": {"this_property": ["r²SCAN+U finite-difference Γ-point phonons with their ground state (10 atoms, 100 k-points, spin-polarised): 16 s on one H100 GPU.", "r²SCAN+U single point with Berry-phase polarisation, 11 runs (10 atoms, 5×5×5 k-mesh, spin-polarised): 11 s to 1.8 min each on 4 vCPUs, summing to 9.7 min.", "HSE06 single point (10 atoms, 25 k-points, spin-polarised): 10 s on 16 vCPUs (AMD EPYC).", "HSE06 DFPT permittivity and Born charges with their ground state (10 atoms, 25 k-points, 72-point k-mesh for the field's response in a reduced basis, 256-point k-mesh for the sum of the electric susceptibility, 3×3×3 k-mesh for the exact exchange in that response, spin-polarised): 14 min on 32 vCPUs (AMD EPYC).", "PBEsol+U single point, 2 runs (10 atoms, spin-polarised): 9 s (100 k-points) and 19 s (448 k-points) on 4 vCPUs (Intel Xeon).", "PBEsol+U relaxation (10 atoms, 100 k-points, spin-polarised, 6 steps): 7 s on 4 vCPUs (Intel Xeon 6975P-C).", "PBEsol+U single point with band energies, 3 runs (10 atoms, 448 k-points, spin-polarised): from 7 s (bands at 57 k-points) to 19 s (bands at 86 k-points) on 4 vCPUs, summing to 37 s.", "PBEsol+U DFPT Γ-point phonons, permittivity and Born charges with their ground state (10 atoms, 100 k-points, 144-point k-mesh for the field's response in a reduced basis, 720-point k-mesh for the sum of the electric susceptibility, spin-polarised): 2.5 min on 16 vCPUs (Intel Xeon).", "Together these used 9.1 vCPU-hours and 16 s of an H100."]}}